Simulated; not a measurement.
{"formula": "CuAlSe2", "space_group": "P-4m2", "property": "piezoelectric response", "method": {"name": "r²SCAN+rVV10, from the Berry phases and stresses of strained cells, the Born charges and the vibrations at Γ, at 0 K, with the response to a field in r²SCAN", "program": "dft", "known_error": "In our tests of r²SCAN on three crystals like wurtzite, d₃₃ was 2 to 20% from the measured one, and a soft crystal's coefficients, or those whose electrons' and atoms' parts largely cancel, can be much further off."}, "notes": ["The coefficients are the independent ones of one domain, in Voigt's notation, with x along a and y in the plane of a and b. e is for a held strain, and d for a free crystal. Both change sign in the inverted crystal.", "The remaining notes are on the crystal's structure and ground state.", "r²SCAN+rVV10 puts Cu's and Ag's filled d levels too high, so such a compound's gap is typically 0.6 to 1.1 eV too narrow, and can close."], "caution": "Some of these results are doubtful; see the notes after them.", "structure": {"cell": {"a": 3.868, "c": 5.691}, "sites": [["Cu", "1a", 0, 0, 0], ["Al", "1b", 0.5, 0.5, 0], ["Se", "2g", 0, 0.5, 0.2667]], "relaxed_in": "r²SCAN+rVV10", "starting_structure": "a calculated one from the Alexandria database"}, "values": {"largest_longitudinal_e_C_per_m2": 0.03, "largest_longitudinal_d_pC_per_N": 0.9, "largest_shear_d_pC_per_N": 2.1, "size_of_hydrostatic_d_pC_per_N": 0.0, "largest_longitudinal_g_mV_m_per_N": 12.7, "largest_thickness_coupling_k2_percent": 0.0, "largest_shear_thickness_coupling_k2_percent": 0.1, "largest_clamped_film_e31f_C_per_m2": 0.03, "largest_harvesting_figure_GPa": 0.02, "e_C_per_m2": {"e15": 0.03, "e31": 0.03}, "d_pC_per_N": {"d15": 2.1, "d31": 0.3}, "elastic_constants_GPa": {"C11": 118, "C12": 15.7, "C13": 14.8, "C33": 25.4, "C44": 13.5, "C66": 10.9}}, "ground_state": {"method": "r²SCAN+rVV10", "program": "dft", "energy_above_hull_meV_per_atom": 100, "magnetic_order": "none"}, "notes_on_the_results": {"notes": ["The longitudinal e is largest in size along (x, y, z) = (0.82, 0.00, 0.58), at +0.03 C/m². Of that, −0.12 comes from the electrons with the atoms held, and +0.15 from the atoms' shifts, to which the vibration at 295 cm⁻¹ (81% Al and 17% Se, by kinetic energy) gives +0.48.", "A plate's most nearly longitudinal thickness vibration has a coupling k² of under 0.1%, however the plate is cut. A shear thickness vibration's k² is up to 0.1%, with the normal along a. Its motion is along (x, y, z) = (0.00, 0.00, 1.00), with an e of 0.03 C/m² in size and a stiffness at zero field of 13.5 GPa. The static permittivity along that normal is 10.1.", "In a film that its substrate holds in the plane, the transverse coefficient e₃₁,f, which is the charge on its faces for a stretch in the plane, is up to 0.03 C/m² in size, with the film's normal along (x, y, z) = (0.58, 0.00, 0.82). The harvesting figure e₃₁,f²/ε is under 0.1 GPa.", "In size, the largest longitudinal d is 0.9 pC/N, along (x, y, z) = (0.82, 0.00, 0.58). The largest voltage coefficient g of a plate with electrodes on its faces, which is d over the free crystal's permittivity, both along its normal, is 12.7 mV m/N, along (x, y, z) = (0.76, 0.00, 0.65). The largest shear coefficient of any cut is 2.1 pC/N in size, with the field along a, and the shear in a plane that contains the field. The crystal isn't polar, so an equal pressure on all sides gives no polarisation.", "No total e here reaches 0.1 C/m², and two programs' values can differ by 0.02 C/m², so e and the figures that follow from it are rough.", "The remaining notes are on the crystal's structure and ground state.", "The crystal lies 100 meV per atom above another structure of this formula, a measured one (COD 1542202) in space group I-42d."]}, "run_times": {"this_property": ["r²SCAN+rVV10 finite-difference Γ-point phonons with their ground state (4 atoms, 245 k-points): 12 s on 16 vCPUs (AMD EPYC).", "r²SCAN DFPT permittivity and Born charges with their ground state (4 atoms, 245 k-points, 700-point k-mesh for the density and further k-points of its own for the field's response): 35 s on 4 vCPUs (AMD EPYC).", "r²SCAN+rVV10 single point with Berry-phase polarisation, 5 runs (4 atoms, 486 k-points): 13 to 24 s each on 4 vCPUs (Intel Xeon), summing to 96 s.", "Together these used 12 vCPU-minutes."]}}